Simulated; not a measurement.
{"formula": "Sc2GeO5", "space_group": "C2/c", "property": "Bader charges", "method": {"name": "r²SCAN, with Bader's analysis of the density", "program": "our DFT code", "known_error": "In our tests on over 100 crystals, our DFT code's and VASP's mean charges of an element differed by 0.01 e in the median, and by about 0.3 e at most, in perchlorates, where our DFT code's match a calculation with all the electrons."}, "notes": ["A Bader charge is not an oxidation state: in a salt it's usually smaller, and in an alloy it also counts how the atoms share the space.", "Our own script averages the atoms' charges, and gives any maximum of the density on a bond between two like atoms of a non-metal or metalloid to those atoms.", "The remaining notes are on the crystal's structure and ground state.", "The gap in r²SCAN is typically 20 to 30% too narrow, by our tests."], "caution": "The crystal's structure or ground state is in some doubt; see the notes after the results.", "values": {"mean_charges_e": {"Sc": 2.13, "Ge": 2.49, "O": -1.35}, "mean_basin_volumes_Å3": {"Sc": 8.7, "Ge": 7.5, "O": 15.3}}, "structure": {"cell": {"a": 10.918, "b": 10.491, "c": 10.654, "beta": 93.48}, "sites": [["Sc", "8f", 0.0113, 0.1405, 0.4299], ["Sc", "8f", 0.1548, 0.3512, 0.9382], ["Sc", "8f", 0.1767, 0.3152, 0.2454], ["Ge", "4e", 0, 0.8563, 0.25], ["Ge", "8f", 0.1674, 0.3938, 0.544], ["O", "4e", 0, 0.2369, 0.25], ["O", "8f", 0.0128, 0.0482, 0.6149], ["O", "8f", 0.0319, 0.3065, 0.5465], ["O", "8f", 0.1366, 0.2305, 0.7805], ["O", "8f", 0.1536, 0.4557, 0.1135], ["O", "8f", 0.1663, 0.2025, 0.0749], ["O", "8f", 0.1761, 0.4536, 0.3881], ["O", "8f", 0.1971, 0.1775, 0.3962]], "relaxed_in": "r²SCAN", "starting_structure": "a calculated one from the Materials Project"}, "ground_state": {"method": "r²SCAN", "program": "our DFT code", "energy_above_hull_meV_per_atom": 0, "magnetic_order": "none"}, "notes_on_the_results": {"notes": ["The remaining notes are on the crystal's structure and ground state.", "Learned potentials relaxed some other structures of this formula and put them higher, and DFT didn't calculate them, so one may still be lower."]}, "run_times": {"this_property": ["Our DFT code, r²SCAN single point with Bader charges (48 atoms, 72 k-points): 23 s on 16 vCPUs (AMD EPYC)."]}}